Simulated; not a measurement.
{"formula": "SrNi2Cu3", "space_group": "Cmcm", "property": "plasma frequency and Fermi velocity", "method": {"name": "r²SCAN", "program": "The DFT code and BoltzTraP2 26.3.1", "known_error": "In our tests on 28 metals, its plasma frequencies missed the measured ones by 13% in the median and were mostly too high, most of all in the magnets Fe and FeSn, at 1.7 and 2.6 times the measured."}, "notes": ["BoltzTraP2 interpolated the bands from 480 irreducible k-points. The sums over the Fermi surface are at 300 K, without spin–orbit coupling. The plasma frequency is Drude's, unscreened. All electrons are taken to have one mean free path λ, which isn't calculated. Correlations that make electrons heavier are left out."], "structure": {"cell": {"a": 9.778, "b": 7.967, "c": 4.843}, "sites": [["Sr", "4c", 0, 0.1791, 0.25], ["Ni", "8e", 0.2913, 0, 0], ["Cu", "4c", 0, 0.5673, 0.25], ["Cu", "8g", 0.2015, 0.7635, 0.25]], "relaxed_in": "r²SCAN", "starting_structure": "a calculated one from the Alexandria database"}, "values": {"plasma_frequency_eV": 3.05, "rms_fermi_velocity_1e5_m_per_s": 2.81, "resistivity_times_mean_free_path_1e-16_ohm_m2": 16.2, "lowest_plasma_frequency_eV": 2.32, "highest_plasma_frequency_eV": 3.74, "resistivity_times_mean_free_path_along_best_axis_1e-16_ohm_m2": 11.6, "resistivity_times_mean_free_path_along_worst_axis_1e-16_ohm_m2": 25.8}, "ground_state": {"method": "r²SCAN", "program": "dft", "energy_above_hull_meV_per_atom": 27, "magnetic_order": "none"}, "notes_on_the_results": {"notes": ["The plasma frequency is 3.74 eV along c, 2.92 along b and 2.32 along a, with a root mean square of 3.05. On their own k-mesh, these sums have 0.71 states per eV and atom at the Fermi level.", "The resistivity times λ is 11.6 × 10⁻¹⁶ Ω m² along c, 16.5 along b and 25.8 along a, with a harmonic mean of 16.2."]}, "run_times": {"this_property": ["r²SCAN single point with band energies, 5 runs (12 atoms, 240 k-points): from 6 s (bands at 74 k-points) to 71 s (bands at 320 k-points) on 16 vCPUs, summing to 2.8 min.", "BoltzTraP2, band interpolation and Boltzmann transport, 3 runs (12 atoms, 10 bands): from 4 s (74 irreducible k-points) to 6 s (480 irreducible k-points) on 4 vCPUs (AMD EPYC), summing to 15 s.", "Together these used 46 vCPU-minutes."]}}